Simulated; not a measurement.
{"material": "amorphous Sn₈Se₉₂", "nominal_atomic_percent": {"Se": 92.0, "Sn": 8.0}, "how_its_cells_were_made": "A learned potential (a NEP) cooled 6 melts of about 100 atoms (starting temperature 1200 K) at 0.7 K/ps, under 0.3 GPa, and another, PET-MAD, annealed them. VASP, in r²SCAN+rVV10 without spin, then relaxed each glass's atoms and volume at 0 K. The melts were cooled under a load, which was chosen to bring six trial glasses near their measured densities. So fast a quench leaves more disorder than a real glass has, and the composition may really crystallise or unmix.", "cells": 6, "density": {"method": "The volume that VASP's r²SCAN+rVV10 gave after the learned potential's quench.", "known_error": "It was about 4% under the measured density in 32 chalcogenide glasses and films.", "g_per_cm3": 4.38}, "thermal_conductivity": {"method": "Calculated by the harmonic theory of Allen and Feldman, in r²SCAN+rVV10 without spin, by our plane-wave PAW DFT code. That relaxed each cell's atoms again at its volume, to 0.003 eV/Å, and found its force constants by perturbation theory, at 300 eV and Γ. They were interpolated to 4×4×4 wavevectors, with the long-ranged forces of the Born charges. Those forces are left out in cell 3, where the filled and empty levels at that k-point, which may be a defect's, lie within 0.5 eV, and the levels there are smeared by 0.05 eV. A mode's diffusivity sums its couplings to the others by the heat flux, and we gave that sum's delta function a Gaussian's standard deviation of 0.32 to 0.34 meV, which is four spacings of the lower half of the modes. The modes have Bose–Einstein statistics, and the structure is frozen at every temperature. Anharmonicity, the long free paths of sound waves, any electrons' heat and a film's interfaces are left out.", "known_error": "It usually reads low, and it failed its check on changes. For about 35 chalcogenide glasses and films at room temperature, it gave a median of about 0.75 of the measured value, and 0.6 to 1.15 for eight in ten. Most bulk selenides read about 0.7, as did Ge₂Sb₂Te₅, the best-measured film, while one laboratory's films and two Te-rich glasses mostly read high. It followed the changes among bulk Ge–Ga–Se glasses, but among like tellurides it did worse than assuming none. Other temperatures are unchecked, and many such glasses soften or crystallise below 600 K.", "numerical_tests": "In tests on about ten chalcogenide cells, another k-point moved the value at 300 K by up to 4%, and the recommended 500 eV by about 1% at most. Leaving out the Born charges' forces lowered it by 2 to 6%. VASP's force constants, with our own sum, gave 7% more in one cell. Twice the atoms moved GeSe₂'s by −1 ± 3%.", "cautions": ["Some of these results are doubtful; see the notes after them."], "at_300_k_w_per_m_k": 0.132, "its_standard_error_over_the_cells": 0.002, "by_cell_at_300_k_w_per_m_k": {"1": 0.141, "2": 0.125, "3": 0.132, "4": 0.135, "5": 0.131, "6": 0.127}, "thermal_diffusivity_at_300_k_mm2_per_s": 0.104, "by_temperature_w_per_m_k": {"100 K": 0.122, "150 K": 0.128, "200 K": 0.13, "250 K": 0.131, "300 K": 0.132, "400 K": 0.133, "500 K": 0.133, "600 K": 0.133}, "notes_on_the_results": {"cautions": ["In cell 2, some interpolated modes away from Γ are imaginary, and are left out.", "Cell 5: It had an imaginary mode of 1.9 cm⁻¹ at Γ, and was pushed along that and relaxed again."]}}, "minimum_thermal_conductivity": {"method": "Cahill and Pohl's formula, for comparison, with the speeds of sound from Voigt's averages of VASP's r²SCAN+rVV10 elastic constants. For those a learned potential proposed how the ions follow a strain.", "known_error": "It reads high. For about 35 chalcogenides, the value at 300 K was a median 1.3 times the measured one, and 1.1 to 2.1 for eight in ten. Such cells' Young's moduli average about 14% under the measured ones, so the speeds are probably a little low.", "longitudinal_and_transverse_speeds_km_per_s": [2.03, 1.09], "at_300_k_w_per_m_k": 0.23, "at_high_temperature_w_per_m_k": 0.24}, "thermodynamics": {"method": "Our harmonic sums over the same r²SCAN+rVV10 modes of our DFT code, at constant volume.", "known_error": "They weren't checked against measurements. They leave out anharmonicity, expansion, the glass transition and the configurational entropy.", "heat_capacity_j_per_g_k": {"100 K": 0.222, "150 K": 0.259, "200 K": 0.276, "250 K": 0.285, "300 K": 0.29, "400 K": 0.296, "500 K": 0.299, "600 K": 0.3}, "vibrational_entropy_at_300_k_j_per_k_and_mole_of_atoms": 44.7, "zero_point_energy_mev_per_atom": 23.9}, "vibrations": {"method": "Our sums over the same harmonic r²SCAN+rVV10 modes and Allen–Feldman diffusivities of our DFT code, with the cells pooled. A participation ratio is 1 where all atoms share a mode's energy equally.", "known_error": "They weren't checked against measurements. In four cells of various glasses, VASP's wavenumbers agreed within about 5 cm⁻¹ (root mean square). So small a cell describes the lowest band poorly, and overstates a localised mode's participation ratio.", "columns": ["per cent of the modes", "their mean diffusivity in mm²/s", "per cent of the conductivity at 300 K", "their mean participation ratio at Γ", "per cent of the infrared intensity at Γ, by the Born charges of cells 1, 2, 4, 5 and 6"], "by_wavenumber_per_cm": {"0 to 20": [3.9, 0.38, 15.0, 0.41, 0.3], "20 to 40": [11.6, 0.24, 27.9, 0.5, 1.6], "40 to 60": [13.2, 0.172, 22.6, 0.5, 3.9], "60 to 80": [11.6, 0.119, 13.8, 0.44, 5.6], "80 to 100": [9.7, 0.094, 9.0, 0.38, 5.9], "100 to 120": [8.5, 0.06, 5.0, 0.29, 5.7], "120 to 140": [5.2, 0.025, 1.3, 0.15, 2.9], "140 to 160": [0.9, 0.002, 0.0, 0.05, 1.4], "160 to 180": [2.3, 0.005, 0.1, 0.06, 2.7], "180 to 200": [1.3, 0.006, 0.1, 0.05, 5.5], "200 to 220": [6.1, 0.022, 1.2, 0.15, 25.7], "220 to 240": [8.4, 0.025, 1.9, 0.18, 21.8], "240 to 260": [8.4, 0.015, 1.1, 0.13, 10.8], "260 to 280": [8.1, 0.011, 0.8, 0.09, 5.5], "280 to 300": [0.9, 0.002, 0.0, 0.04, 0.6]}}, "dielectric_response": {"method": "Perturbation theory in r²SCAN+rVV10 by our DFT code, on one shifted k-point, with the ions' part from the harmonic modes at Γ. One soft mode can dominate that part in a cell, so these are medians over cells 1, 2, 4, 5 and 6.", "known_error": "These weren't checked against measurements, and defect levels in a quenched cell's gap can inflate them. In 99 chalcogenide cells the electronic constant was a median 6% above that of a method in VASP, and the static one 9%. In cell 5, the program warned that the k-points may be too few for this response.", "electronic_dielectric_constant": 7.65, "static_dielectric_constant": 10.1, "mean_born_charges_e": {"Se": -0.24, "Sn": 2.81}}, "run_times": ["r²SCAN+rVV10 relaxation, perturbation theory with a field and Allen–Feldman sums in our DFT code, 5 runs (100 atoms): 1,063 to 2,312 s each on 16 vCPUs (AMD EPYC).", "r²SCAN+rVV10 relaxation, perturbation theory and Allen–Feldman sums in our DFT code (100 atoms): 1,073 s on 16 vCPUs (AMD EPYC)."]}